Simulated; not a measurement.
{"formula": "Y3Pd12Ga", "space_group": "P4/mmm", "property": "optical response and colour of a metal", "method": {"name": "r²SCAN", "program": "dft", "known_error": "In our tests on 21 metals, its reflectance near 633 nm missed the measured one by 4 percentage points in the median, but by 19 to 28 in copper, TiN and AuAl₂, and in an earlier test by 38 in VN."}, "notes": ["The spectrum is that of independent particles, without local fields or spin–orbit coupling. The free electrons' damping isn't calculated, but taken as 0.1 eV. The transitions between bands are smeared by 0.1 eV, and their lifetimes, which would smooth peaks and dips, are left out.", "A reflectance is a flat surface's at normal incidence, and the colour is that of its mirror reflection in daylight. They and ε are means over polarisations. The film is free-standing and has that mean ε, and the sunlight is AM1.5G. The sphere is far smaller than the wavelength, and a value for a range is a mean over photon energy.", "The lowest plasmon is taken as the first energy at which ε₁ rises through zero with an ε₂ under 2, or under 5 if that zero is sharp. The strongest peak of energy loss can lie far higher. Over 8 eV ε₁ often grazes zero, so the plasmon can be many eV wide, and another zero could have counted. Its energy hasn't been tested against measurement."], "structure": {"cell": {"a": 4.076, "c": 15.944}, "sites": [["Y", "1a", 0, 0, 0], ["Y", "2g", 0, 0, 0.2583], ["Pd", "1c", 0.5, 0.5, 0], ["Pd", "1d", 0.5, 0.5, 0.5], ["Pd", "2h", 0.5, 0.5, 0.2581], ["Pd", "4i", 0, 0.5, 0.1289], ["Pd", "4i", 0, 0.5, 0.3882], ["Ga", "1b", 0, 0, 0.5]], "relaxed_in": "r²SCAN", "starting_structure": "a calculated one from the Alexandria database"}, "values": {"unscreened_plasma_energy_of_free_electrons_eV": 3.6, "least_unscreened_plasma_energy_over_polarisations_eV": 3.08, "polarisation_of_plasmon_and_onset": "across c", "lowest_plasmon_eV": 9.55, "interband_onset_eV": null, "reflectance_percent": {"450 nm": 56, "550 nm": 52, "633 nm": 50, "650 nm": 49}, "permittivity_at_633_nm": {"ε1": 12, "ε2": 21}, "interband_ε2": {"0.5 eV": 48, "0.75 eV": 34, "1 eV": 20, "1.25 eV": 12, "1.5 eV": 13, "2 eV": 21, "3 eV": 20, "5 eV": 9.1}, "colour_CIELAB": {"L*": 77, "a*": -1, "b*": -4, "C*": 4}, "sunlight_absorbed_by_an_opaque_piece_percent": 47, "daylight_through_a_10_nm_film_percent": 19, "width_of_hyperbolic_range_eV": 0.0, "absorption_of_a_small_sphere_in_water_um2_per_um3": {"400 to 700 nm": 10, "700 to 1350 nm": 6.1}, "mean_interband_ε2_from_800_to_2500_nm": 24}, "ground_state": {"method": "r²SCAN", "program": "dft", "energy_above_hull_meV_per_atom": 17, "magnetic_order": "none"}, "notes_on_the_results": {"notes": ["The free electrons' plasma energy is 3.60 eV (3.8 across c and 3.1 along c). The plasmon is given for light polarised across c, where the crystal conducts best. That polarisation's ε₁ first rises through zero at 1.14 eV, but with an ε₂ of 13 that is too damped to count as a plasmon. The lowest zero that is sharp, or has little loss, is the plasmon at 9.55 eV.", "Up to 8 eV, the mean ε₂ of the transitions between bands has a local peak of 25 at 2.5 eV. For light polarised across c, the ε₂ of the transitions between bands is already over 1 at 0.3 eV, the lowest energy that is looked at, so no onset is given. A clear window, in which it stays under 1 just above the plasmon, is looked for only where the plasmon lies under 5 eV.", "Between 0.5 and 5 eV, a small sphere of it in water absorbs with its most prominent peak at 1.20 eV, where its cross-section for each volume is 8.2 μm² per μm³ and ε is 2.3 + 12i for the polarisation that absorbs most. By 5 eV that cross-section has risen further, to 57. The sphere's plasmon needs ε₁ near −3.5 and a small ε₂.", "From 2.73 eV to 2.88 eV, ε₁ is negative for one polarisation and positive for another, and that is the widest of several such stretches. But to count as hyperbolic it has to be larger in size than ε₂ in both, and no such range is 0.05 eV wide. Within that stretch it comes nearest at 2.78 eV, where ε is −1.1 + 24i across c and 0.85 + 22i along c."]}, "run_times": {"this_property": ["r²SCAN single point with independent-particle optics (16 atoms, 256 k-points, 128-point k-mesh for the optics, 287 bands, k·p interpolation between the k-points): 4.0 min on 4 vCPUs (AMD EPYC)."]}}